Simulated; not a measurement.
{"formula": "BaAuZnGa2", "space_group": "I-4m2", "property": "relaxed structure and formation energy", "method": {"name": "r²SCAN", "program": "dft", "known_error": "On alloys and other crystals with few anions or none in our tests, it missed measured formation enthalpies by 0.05 eV per atom and volumes by 1.5% on average. Its competing phases and elements may have used any of our builds. Put on one zero, their energies agreed within 0.13 meV per atom in nine of ten, but about one magnetic run in fifty ended in another state."}, "notes": ["A learned potential took the relaxation's first steps, and DFT finished it. No distortion of lower symmetry was looked for, except any that an order of spins or orbitals brings, so the crystal may be unstable against one.", "The values with spin–orbit coupling rest on a further run, with no atom moved. All the others leave it out.", "The hull is built from a list of measured and predicted phases of these elements, in the same method. Most of those were relaxed by a learned potential and then loosely by DFT, which in a few left the potential's cell as it was.", "In our tests the cohesive energies of 22 transition metals missed by 0.4 eV per atom on average, and a compound carries its elements' errors in proportion.", "The states at the Fermi level are averaged over about 0.1 eV.", "The formation energy is relative to bcc Ba, fcc Au, hcp Zn and α-Ga.", "Our list of phases has no other structure of this formula, so none was compared."], "values": {"formation_energy_eV_per_atom": -0.484, "energy_above_hull_meV_per_atom": 63, "cohesive_energy_eV_per_atom": 3.01, "band_gap_eV": 0.0, "states_at_fermi_level_per_eV_per_atom": 0.56, "unenhanced_sommerfeld_coefficient_mJ_per_K2_per_mol_of_atoms": 1.32, "density_g_per_cm3": 7.96, "volume_Å3_per_atom": 22.49, "magnetic_order": "none", "formation_energy_with_spin_orbit_eV_per_atom": -0.492, "band_gap_with_spin_orbit_eV": 0.0, "states_at_fermi_level_with_spin_orbit_per_eV_per_atom": 0.54, "dimensions_of_bonding": 3, "is_polar": false, "nearest_neighbours_Å": {"Au–Ga": 2.65, "Zn–Ga": 2.65, "Ba–Au": 3.5}, "neighbours": {"Ba": "4 Au at 3.50 Å, 4 Zn at 3.50 Å and 8 Ga at 3.54 Å", "Au": "4 Ga at 2.65 Å, 4 Zn at 3.27 Å and 4 Ba at 3.50 Å", "Zn": "4 Ga at 2.65 Å, 4 Au at 3.27 Å and 4 Ba at 3.50 Å", "Ga": "2 Au at 2.65 Å, 2 Zn at 2.65 Å, 1 Ga at 2.69 Å and 4 Ba at 3.54 Å"}, "lowest_mixture_of_other_formulas": [{"formula": "BaAuGa3", "space_group": "Cmcm", "share_of_atoms": 0.562, "formation_energy_eV_per_atom": -0.594, "structure_is_by_analogy": true}, {"formula": "BaAuGa", "space_group": "P2_13", "share_of_atoms": 0.188, "formation_energy_eV_per_atom": -0.738, "structure_is_from": "OQMD"}, {"formula": "BaZn13", "space_group": "Fm-3c", "share_of_atoms": 0.175, "formation_energy_eV_per_atom": -0.216, "structure_is_from": "the Materials Project"}, {"formula": "BaAu2Zn3", "space_group": "Cmcm", "share_of_atoms": 0.075, "formation_energy_eV_per_atom": -0.493, "structure_is_from": "our own calculations"}], "energy_above_that_mixture_meV_per_atom": 63}, "structure": {"cell": {"a": 4.626, "c": 10.508}, "sites": [["Ba", "2a", 0, 0, 0], ["Au", "2c", 0, 0.5, 0.25], ["Zn", "2d", 0, 0.5, 0.75], ["Ga", "4e", 0, 0, 0.3722]], "relaxed_in": "r²SCAN", "before_relaxation": {"source": "a calculated one from the Alexandria database", "space_group": "I-4m2", "cell": {"a": 4.662, "c": 10.724}, "sites": [["Ba", "2a", 0, 0, 0], ["Au", "2c", 0, 0.5, 0.25], ["Zn", "2d", 0, 0.5, 0.75], ["Ga", "4e", 0, 0, 0.3729]]}}, "notes_on_the_results": {"notes": ["No lower state came from starting with parallel spins."]}, "run_times": {"relaxation_and_ground_state": ["The learned potential PET-MAD, first guess at the structure, which DFT may not use (5 atoms): 13 s on 4 vCPUs (AMD EPYC).", "r²SCAN single point, 5 runs (5 atoms): from 8 s (75 k-points, spin-polarised) to 13 s (288 k-points, spin-polarised, light settings) on 4 vCPUs (AMD EPYC), summing to 53 s.", "r²SCAN relaxation (5 atoms, 400 k-points, 6 steps): 18 s on 4 vCPUs (AMD EPYC).", "r²SCAN single point with band energies (5 atoms, 400 k-points, bands at 199 k-points): 26 s on 4 vCPUs (AMD EPYC).", "r²SCAN single point with density of states (5 atoms, 243 k-points, 1,944-point k-mesh for the density of states): 21 s on 4 vCPUs (AMD EPYC).", "r²SCAN+SOC single point with density of states (5 atoms, 243 k-points, 1,944-point k-mesh for the density of states): 20 s on 16 vCPUs (AMD EPYC).", "Together these used 14 vCPU-minutes."]}}